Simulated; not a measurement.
{"formula": "Cs6K3AlSb4", "space_group": "P6_3/mmc", "property": "infrared spectrum", "method": {"name": "r²SCAN+rVV10, from the harmonic vibrations at Γ and the Born charges, with the response to a field in r²SCAN", "program": "dft", "known_error": "In our tests of r²SCAN on 200 measured infrared and Raman lines of 41 crystals, half of the frequencies were within 1.6% and nine in ten within 7%, soft ones worst, but no intensity was compared with a measurement."}, "notes": ["By symmetry, the optical modes are 4A1g + 5E1g + 8E2g, seen in Raman spectra alone; 5A2u + 8E1u, seen in infrared spectra alone; and A1u + 3A2g + 5B1g + 3B1u + B2g + 5B2u + 6E2u, seen in neither.", "Only a few kinds of bond are examined in naming a mode's motion, so it may also stretch others.", "The lines are at their harmonic, transverse frequencies. Stability away from Γ wasn't calculated. Intensities are areas, averaged over directions and for a mole of the formula as it's written. A relative one has the largest as 100, and is null where symmetry forbids the line. Brackets give the direction of the field that is absorbed. Only the main shares of the kinetic energy are given.", "The values leave out spin–orbit coupling.", "The remaining notes are on the crystal's structure and ground state.", "Without spin–orbit coupling, a narrow gap in r²SCAN+rVV10 of a compound of Sb, Te, Hg or Tl can be too wide as well as too narrow."], "structure": {"cell": {"a": 10.948, "c": 11.463}, "sites": [["Cs", "12k", 0.2094, 0.4188, 0.5426], ["K", "6h", 0.1193, 0.2386, 0.25], ["Al", "2c", "1/3", "2/3", 0.25], ["Sb", "2a", 0, 0, 0], ["Sb", "6h", 0.4731, 0.9462, 0.25]], "relaxed_in": "r²SCAN+rVV10", "starting_structure": "a measured one from the Crystallography Open Database"}, "values": {"infrared_active_lines": 13, "strongest_line_cm-1": 297, "its_intensity_km_per_mol": 688, "total_intensity_km_per_mol": 1579, "highest_polar_longitudinal_frequency_cm-1": 305, "lines": [{"frequency_cm-1": 30, "symmetry": "B2g", "relative_intensity": null, "raman_active": false, "kinetic_energy": "Cs 100%"}, {"frequency_cm-1": 31, "symmetry": "E2u", "relative_intensity": null, "raman_active": false, "kinetic_energy": "Cs 89%"}, {"frequency_cm-1": 32, "symmetry": "A2g", "relative_intensity": null, "raman_active": false, "kinetic_energy": "Cs 100%"}, {"frequency_cm-1": 36, "symmetry": "E2u", "relative_intensity": null, "raman_active": false, "kinetic_energy": "Cs 72%, Sb 24%"}, {"frequency_cm-1": 38, "symmetry": "E1g", "relative_intensity": null, "raman_active": true, "kinetic_energy": "Cs 94%"}, {"frequency_cm-1": 40, "symmetry": "E2g", "relative_intensity": null, "raman_active": true, "kinetic_energy": "Cs 51%, Sb 30%, K 17%"}, {"frequency_cm-1": 42, "symmetry": "B1u", "relative_intensity": null, "raman_active": false, "kinetic_energy": "Sb 57%, K 36%", "motion": "turns AlSb₃ groups"}, {"frequency_cm-1": 44, "symmetry": "E1u (⊥ c)", "relative_intensity": 0, "raman_active": false, "kinetic_energy": "Cs 82%"}, {"frequency_cm-1": 44, "symmetry": "E2g", "relative_intensity": null, "raman_active": true, "kinetic_energy": "Cs 98%"}, {"frequency_cm-1": 45, "symmetry": "B1g", "relative_intensity": null, "raman_active": false, "kinetic_energy": "Cs 98%"}, {"frequency_cm-1": 45, "symmetry": "A2g", "relative_intensity": null, "raman_active": false, "kinetic_energy": "Sb 65%, K 35%", "motion": "turns AlSb₃ groups"}, {"frequency_cm-1": 46, "symmetry": "E1g", "relative_intensity": null, "raman_active": true, "kinetic_energy": "Cs 99%"}, {"frequency_cm-1": 50, "symmetry": "E1u (⊥ c)", "relative_intensity": 3, "raman_active": false, "kinetic_energy": "Cs 70%, Sb 20%"}, {"frequency_cm-1": 51, "symmetry": "E1g", "relative_intensity": null, "raman_active": true, "kinetic_energy": "Sb 65%, Cs 34%", "motion": "turns AlSb₃ groups"}, {"frequency_cm-1": 51, "symmetry": "E2g", "relative_intensity": null, "raman_active": true, "kinetic_energy": "Cs 63%, Sb 33%"}, {"frequency_cm-1": 52, "symmetry": "B1u", "relative_intensity": null, "raman_active": false, "kinetic_energy": "Cs 90%"}, {"frequency_cm-1": 52, "symmetry": "E2u", "relative_intensity": null, "raman_active": false, "kinetic_energy": "Cs 79%, Sb 21%"}, {"frequency_cm-1": 52, "symmetry": "A2u (∥ c)", "relative_intensity": 4, "raman_active": false, "kinetic_energy": "Sb 69%, Cs 20%"}, {"frequency_cm-1": 53, "symmetry": "A1g", "relative_intensity": null, "raman_active": true, "kinetic_energy": "Cs 99%"}, {"frequency_cm-1": 54, "symmetry": "A1u", "relative_intensity": null, "raman_active": false, "kinetic_energy": "Cs 100%"}, {"frequency_cm-1": 55, "symmetry": "E1u (⊥ c)", "relative_intensity": 23, "raman_active": false, "kinetic_energy": "Cs 51%, Sb 38%"}, {"frequency_cm-1": 57, "symmetry": "E2u", "relative_intensity": null, "raman_active": false, "kinetic_energy": "Sb 53%, Cs 44%"}, {"frequency_cm-1": 59, "symmetry": "B2u", "relative_intensity": null, "raman_active": false, "kinetic_energy": "Cs 95%"}, {"frequency_cm-1": 61, "symmetry": "A2u (∥ c)", "relative_intensity": 0, "raman_active": false, "kinetic_energy": "Cs 79%, Sb 18%"}, {"frequency_cm-1": 63, "symmetry": "B2u", "relative_intensity": null, "raman_active": false, "kinetic_energy": "Cs 98%"}, {"frequency_cm-1": 63, "symmetry": "B1g", "relative_intensity": null, "raman_active": false, "kinetic_energy": "Cs 91%"}, {"frequency_cm-1": 63, "symmetry": "E2g", "relative_intensity": null, "raman_active": true, "kinetic_energy": "Cs 66%, Sb 24%"}, {"frequency_cm-1": 64, "symmetry": "E1g", "relative_intensity": null, "raman_active": true, "kinetic_energy": "Cs 66%, Sb 33%"}, {"frequency_cm-1": 67, "symmetry": "B1g", "relative_intensity": null, "raman_active": false, "kinetic_energy": "Sb 91%", "motion": "shifts AlSb₃ groups"}, {"frequency_cm-1": 67, "symmetry": "A2u (∥ c)", "relative_intensity": 25, "raman_active": false, "kinetic_energy": "Sb 58%, Cs 40%"}, {"frequency_cm-1": 69, "symmetry": "E2u", "relative_intensity": null, "raman_active": false, "kinetic_energy": "Sb 84%"}, {"frequency_cm-1": 71, "symmetry": "A1g", "relative_intensity": null, "raman_active": true, "kinetic_energy": "Cs 100%"}, {"frequency_cm-1": 72, "symmetry": "E1u (⊥ c)", "relative_intensity": 0, "raman_active": false, "kinetic_energy": "Sb 61%, Cs 34%"}, {"frequency_cm-1": 78, "symmetry": "E2g", "relative_intensity": null, "raman_active": true, "kinetic_energy": "Sb 65%, Cs 15%, K 15%", "motion": "bends AlSb₃ groups"}, {"frequency_cm-1": 85, "symmetry": "B2u", "relative_intensity": null, "raman_active": false, "kinetic_energy": "Sb 88%"}, {"frequency_cm-1": 88, "symmetry": "E1u (⊥ c)", "relative_intensity": 17, "raman_active": false, "kinetic_energy": "Sb 86%"}, {"frequency_cm-1": 106, "symmetry": "A2g", "relative_intensity": null, "raman_active": false, "kinetic_energy": "K 64%, Sb 35%"}, {"frequency_cm-1": 107, "symmetry": "B1u", "relative_intensity": null, "raman_active": false, "kinetic_energy": "K 64%, Sb 33%"}, {"frequency_cm-1": 109, "symmetry": "E1g", "relative_intensity": null, "raman_active": true, "kinetic_energy": "K 94%"}, {"frequency_cm-1": 109, "symmetry": "E1u (⊥ c)", "relative_intensity": 17, "raman_active": false, "kinetic_energy": "K 77%, Sb 21%"}, {"frequency_cm-1": 112, "symmetry": "E2g", "relative_intensity": null, "raman_active": true, "kinetic_energy": "K 69%, Sb 25%"}, {"frequency_cm-1": 112, "symmetry": "E2u", "relative_intensity": null, "raman_active": false, "kinetic_energy": "K 86%"}, {"frequency_cm-1": 114, "symmetry": "E2g", "relative_intensity": null, "raman_active": true, "kinetic_energy": "K 87%"}, {"frequency_cm-1": 115, "symmetry": "E1u (⊥ c)", "relative_intensity": 25, "raman_active": false, "kinetic_energy": "K 79%, Sb 18%"}, {"frequency_cm-1": 120, "symmetry": "B1g", "relative_intensity": null, "raman_active": false, "kinetic_energy": "K 91%"}, {"frequency_cm-1": 123, "symmetry": "A2u (∥ c)", "relative_intensity": 12, "raman_active": false, "kinetic_energy": "K 78%, Sb 19%"}, {"frequency_cm-1": 130, "symmetry": "A1g", "relative_intensity": null, "raman_active": true, "kinetic_energy": "Sb 60%, K 40%", "motion": "stretches Al–Sb symmetrically"}, {"frequency_cm-1": 131, "symmetry": "B2u", "relative_intensity": null, "raman_active": false, "kinetic_energy": "K 91%"}, {"frequency_cm-1": 134, "symmetry": "B2u", "relative_intensity": null, "raman_active": false, "kinetic_energy": "Sb 98%", "motion": "stretches Al–Sb symmetrically"}, {"frequency_cm-1": 134, "symmetry": "A1g", "relative_intensity": null, "raman_active": true, "kinetic_energy": "K 59%, Sb 40%"}, {"frequency_cm-1": 182, "symmetry": "B1g", "relative_intensity": null, "raman_active": false, "kinetic_energy": "Al 98%", "motion": "bends AlSb₃ groups"}, {"frequency_cm-1": 182, "symmetry": "A2u (∥ c)", "relative_intensity": 3, "raman_active": false, "kinetic_energy": "Al 97%", "motion": "bends AlSb₃ groups"}, {"frequency_cm-1": 297, "symmetry": "E1u (⊥ c)", "relative_intensity": 100, "raman_active": false, "kinetic_energy": "Al 89%", "motion": "stretches Al–Sb antisymmetrically"}, {"frequency_cm-1": 302, "symmetry": "E2g", "relative_intensity": null, "raman_active": true, "kinetic_energy": "Al 89%", "motion": "stretches Al–Sb antisymmetrically"}]}, "ground_state": {"method": "r²SCAN+rVV10", "program": "dft", "energy_above_hull_meV_per_atom": 0, "magnetic_order": "none"}, "notes_on_the_results": {"notes": ["The Born charges, as means over directions and each element's atoms, are 1.10 for Cs, 0.91 for K, 1.39 for Al and −2.68 for Sb. A line's dipole needn't follow from the mean Born charges, since their principal values run from 0.62 to 1.19 for K, from −0.90 to 2.54 for Al and from −3.62 to −2.06 for Sb."]}, "run_times": {"this_property": ["r²SCAN+rVV10 finite-difference Γ-point phonons with their ground state (28 atoms, 3×3×3 k-mesh): 3.5 min on 16 vCPUs (AMD EPYC).", "r²SCAN DFPT permittivity and Born charges with their ground state (28 atoms, 3×3×3 k-mesh, further k-points of its own for the field's response): 95 s on 16 vCPUs (AMD EPYC).", "Together these used 81 vCPU-minutes."]}}